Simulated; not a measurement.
{"fragment": "H2O", "formula": "H2O", "covered_by": "Cl*, 8 in the cell, or 7.2 a nm²", "face": "Mo(321)", "about": "Part of a network of reactions for the thermal atomic layer deposition of Mo on itself. The slab was cut from the crystal at rev-vdW-DF2's lattice (a = 3.149 Å), and is 8.2 Å thick, with its lowest 45% of atoms held. It has narrow (110) terraces, between close-packed steps. In rev-vdW-DF2's tests of this slab with Cl, CO and an adatom, a finer k-mesh than the energies' moved an energy of adsorption by up to 0.02 eV (0.9%), a wider cell (where the site was the same) by 0.010 eV (0.5%), and more held layers by 0.007 eV (0.4%), where the percentages are of those energies' mean size.", "method": "Plane-wave PAW DFT in our DFT code. rev-vdW-DF2 made the structures and vibrations, from starts that learned potentials proposed, and r²SCAN+rVV10, optB88-vdW and RPBE are single points on those structures. optB88-vdW is close kin to rev-vdW-DF2, so their agreement shows little. RPBE has no dispersion, so it binds large fragments too weakly, to the slab and to each other. A star marks what is adsorbed. Energies are electronic, with no zero-point energy unless they say so. PET-MAD ran with D3 dispersion. The slab is Mo66, with its lowest 30 atoms held, in a cell of 1.11 nm² by 25 Å, with a dipole correction. Its k-mesh is 2×2 shifted for structures and 3×3 for energies, which are extrapolated from a Gaussian smearing of 0.2 eV. Each energy had a search for lower electronic states. rev-vdW-DF2's also tested for a magnet, and the other methods have spin only where it found one. In a bond or a structure the slab's atoms are marked (s) and the layer's (l), and z is from the slab's highest atom under the layer alone. Atoms count as bonded within 1.22 times the sum of their covalent radii plus 0.1 Å, and hollows of different stacking aren't told apart. Wavenumbers are with the slab held still, so by the reduced mass the stretch of a bond to one of its atoms is too low, by up to about half where that atom is much the lighter. The layer is held still too, so the stretch of a heavy atom's bond to one of its light atoms can be several times too low. The layer's copies are spectators, and whatever the equation names is added to them. Every structure has that same count, which stay whole on the slab but are arranged anew, and its energy is taken against the layer alone, as its own search arranged it, which needn't be the lowest way. What is added can squeeze the spectators into the rest of a small cell, which can cost more than on a wide face at this coverage. Only a metal atom that is added, bare or in a complex, may bond to spectators, and not if one of its ligands is their like. Any other bond to one counts as another species, and so as another step. Whether such a layer would form, or last at a process's temperature, isn't tested here.", "the_layer_alone_in_rev-vdW-DF2": {"copies_by_their_bonds": {"Cl to 2 Mo": 5, "Cl to 3 Mo": 3}}, "known_errors": ["Against 9 binding energies of H, O and small molecules on Ru, Rh and Ir, derived from measurements, the mean absolute error was 0.33 eV (29% of the mean size) in rev-vdW-DF2, 0.49 (43%) in r²SCAN+rVV10, 0.33 (29%) in optB88-vdW and 0.29 (25%) in RPBE. In rev-vdW-DF2, all of them were too strong. RPBE's error is mostly that of NH₃ and two alkanes, which it binds too weakly or not at all. In rev-vdW-DF2, 7 differences between them of over 0.2 eV (0.61 on average) were 25% off, and 100% had the right sign. So rev-vdW-DF2 missed our pass mark (0.2 eV and 25%, with differences under 50% off and 85% right in sign). Trends between faces are barely tested. No measured case had a halogen, a precursor or a large ligand, or was on Mo or a compound.", "That check is of clean faces. Among spectators only two values were checked, water's binding among O on Ru and CO's barrier to burning among O on Rh (with 0.44 of a layer, against the measured 0.5), and the mean absolute error was 0.18 eV (20% of the mean size) in rev-vdW-DF2, 0.33 (37%) in r²SCAN+rVV10, 0.18 (21%) in optB88-vdW and 0.27 (30%) in RPBE. These are too few for a pass.", "A lower arrangement may exist. A fragment that is no step's reactant has seldom had such a start.", "Of 161 random states and tops on covered faces, a search twice as long from another seed found one lower by over 0.1 eV for 29 (18%), by 1.12 eV at most, and only a higher one for 25. It found one for 1 of the 2 that had none.", "In 14 random cases with no spin in the narrower cells, VASP's r²SCAN+rVV10 gave the saddles' heights over their two ends within 0.008 eV of this program's on average (1.0% of their mean size), and 0.04 eV at worst."], "search": "The learned potential PET-MAD relaxed 68 starts, and then 32 changes to the lowest. Another learned potential relaxed the lowest again. DFT relaxed 5 of the proposed structures.", "reaction": "H2O(g) → H2O*", "its_energy_eV": {"covered": {"rev-vdW-DF2": -0.68, "r²SCAN+rVV10": -0.87, "optB88-vdW": -0.69, "RPBE": -0.08, "range": "0.79 eV, 136% of their mean size (0.19 eV without RPBE)", "signs": "agree"}, "clean": {"rev-vdW-DF2": -0.85, "r²SCAN+rVV10": -0.98, "optB88-vdW": -0.85, "RPBE": -0.47}}, "rise_from_the_clean_face_eV": {"rev-vdW-DF2": 0.17, "r²SCAN+rVV10": 0.11, "optB88-vdW": 0.16, "RPBE": 0.39, "range": "0.28 eV, 135% of their mean size (0.06 eV without RPBE)", "signs": "agree"}, "in_rev-vdW-DF2": {"bonded": "O to 2 Mo", "bonded_on_the_clean_face": "O to 1 Mo", "bonds_to_the_slab_Å": {"O1–Mo(s)": [2.34, 2.39]}, "own_bonds_Å": {"O1–H2": 0.98, "O1–H3": 1.0}, "bader_charge_e": -0.0, "bader_charges_e": {"O1": -1.17, "H2": 0.59, "H3": 0.58}, "work_function_eV": {"the_layer_alone": 5.08, "with_it": 4.71}, "wavenumbers_cm-1": "151 167 259 408 507 562 1468 3205 3534", "to_the_nearest_spectators_Å": ["H3–Cl(l) 2.82", "H3–Cl(l) 3.09", "O1–Cl(l) 3.13"], "structure_Å": "O1 0.00 0.00 1.37; H2 -0.04 -0.07 2.34; H3 0.65 0.70 1.09; Mo(s) -1.90 -0.04 -0.08; Mo(s) 0.12 -1.82 -0.11; Cl(l) 3.25 -0.34 0.77; Cl(l) -0.80 3.41 0.73; Cl(l) 0.68 -2.99 1.98"}, "run_times": ["a search for a fragment's layers with the learned potential PET-MAD (84 atoms): 1,745 s on 16 vCPUs (AMD EPYC).", "anneals by molecular dynamics, and relaxations with a learned potential, and not DFT (74 atoms): 164 s on one shared H100.", "relaxations with a learned potential, and not DFT, 2 runs (74 to 77 atoms): 1 to 2 s each on one shared H100.", "rev-vdW-DF2 relaxation of a slab in our DFT code, 10 runs (74 to 77 atoms): 61 to 380 s each on 16 vCPUs (AMD EPYC, Intel Xeon).", "rev-vdW-DF2 single point on a slab in our DFT code, with a search for lower electronic states, 4 runs (74 to 77 atoms): 23 to 435 s each on 16 vCPUs (AMD EPYC).", "a search for a fragment's poses with the learned potential PET-MAD (69 atoms): 110 s on 16 vCPUs (AMD EPYC).", "a search for a fragment's poses among spectators with the learned potential PET-MAD (77 atoms): 490 s on 16 vCPUs (Intel Xeon).", "r²SCAN+rVV10 single point on a slab in our DFT code, with a search for lower electronic states, 2 runs (74 to 77 atoms): 201 to 239 s each on 16 vCPUs (AMD EPYC, Intel Xeon).", "optB88-vdW single point on a slab in our DFT code, with a search for lower electronic states, 2 runs (74 to 77 atoms): 78 to 146 s each on 16 vCPUs (AMD EPYC, Intel Xeon).", "RPBE single point on a slab in our DFT code, with a search for lower electronic states, 2 runs (74 to 77 atoms): 65 to 104 s each on 16 vCPUs (AMD EPYC, Intel Xeon).", "rev-vdW-DF2 force constants of an adsorbate by finite differences in our DFT code (77 atoms): 259 s on 16 vCPUs (AMD EPYC)."]}